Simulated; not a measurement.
{"formula": "CuAlSe2", "space_group": "P4_2/m", "property": "surface energy and band edges", "of": {"face": "(1 0 1)", "termination": "Se, with AlSe at 0.18 Å beneath it as cut"}, "method": {"name": "r²SCAN+rVV10 on a slab, with HSE06 for the band edges that are marked so", "program": "dft", "known_error": "In our tests on ten faces, ionisation energies were on average 0.4 eV off in HSE06 and 0.8 in r²SCAN, and up to 1.1 and 1.7 too low (MgO), and seven faces' affinities 0.3 and 0.4 eV off on average, and up to 0.9 and 1.2; the surface energy is untested."}, "notes": ["The band edges are the crystal's own, and leave out the face's states in the gap.", "The cut breaks 4.2 Al–Se (2.42 Å) bonds per nm², for the two new faces together.", "The slab is bare and stoichiometric. A learned potential (PET-OMat) chose its cut and starting positions, from which r²SCAN+rVV10 relaxed it, with its middle held. A reconstruction may have been missed.", "The remaining notes are on the crystal's structure and ground state.", "r²SCAN+rVV10 puts Cu's and Ag's filled d levels too high, so such a compound's gap is typically 0.6 to 1.1 eV too narrow, and can close."], "structure": {"cell": {"a": 5.724, "c": 6.099}, "sites": [["Cu", "2c", 0, 0.5, 0], ["Al", "2e", 0, 0, 0.25], ["Se", "4j", 0.2593, 0.2017, 0]], "relaxed_in": "r²SCAN+rVV10", "starting_structure": "a calculated one from the Open Quantum Materials Database", "slab": {"atoms": 40, "thickness_A": 20.9, "surface_cell": {"a": 5.72, "b": 8.36, "gamma": 90.0}}}, "values": {"surface_energy_J_per_m2": 0.5, "ionisation_energy_eV": 5.87, "electron_affinity_eV": 3.35, "ionisation_energy_hse06_eV": 6.52, "electron_affinity_hse06_eV": 3.13, "gap_at_face_eV": 2.31, "empty_surface_states_below_conduction_bottom_eV": 0.21, "tensile_surface_stress_averaged_over_directions_N_per_m": 0.2, "outer_atoms_move_out_from_slab_middle_A": {"Se": 0.18}}, "ground_state": {"method": "r²SCAN+rVV10", "program": "dft", "energy_above_hull_meV_per_atom": 147, "magnetic_order": "none"}, "notes_on_the_results": {"notes": ["The remaining notes are on the crystal's structure and ground state.", "The crystal lies 147 meV per atom above another structure of this formula, a measured one (COD 1542202) in space group I-42d."]}, "run_times": {"this_property": ["The learned potential PET-OMat, first guess at the structure, which DFT may not use (8 atoms): 8 s on 4 vCPUs (Intel Xeon).", "The learned potential PET-OMat, screening and relaxations of candidate slabs, 3 runs (at most 128 atoms): from 56 s (1 face) to 5.9 min (12 faces) on 16 vCPUs, summing to 8.7 min.", "r²SCAN+rVV10 relaxation in a fixed cell, 6 runs (cell with vacuum): from 23 s (40 atoms, 6 k-points, 5 steps) to 96 s (64 atoms, 4 k-points, 11 steps) on 16 vCPUs, summing to 4.2 min.", "r²SCAN+rVV10 single point, 7 runs (cell with vacuum): from 14 s (48 atoms, 4 k-points) to 81 s (48 atoms, 8 k-points) on 16 vCPUs, summing to 3.7 min.", "r²SCAN+rVV10 single point, 4 runs: from 15 s (8 atoms, 72 k-points) to 45 s (24 atoms, 6 k-points, cell with vacuum) on 4 vCPUs (Intel Xeon), summing to 1.9 min.", "r²SCAN+rVV10 single point with band energies, 3 runs (cell with vacuum): from 41 s (40 atoms, 12 k-points, bands at 29 k-points) to 2.6 min (64 atoms, 6 k-points, bands at 17 k-points) on 16 vCPUs (AMD EPYC), summing to 4.5 min.", "r²SCAN+rVV10 single point with band energies, 2 runs (8 atoms, bands at 1 k-point): 8 s (54 k-points) and 8 s (32 k-points) on 4 vCPUs (Intel Xeon).", "HSE06 single point with band energies (8 atoms, 54 k-points, bands at 4 k-points): 16 s on 16 vCPUs (AMD EPYC).", "HSE06 single point, 2 runs (cell with vacuum): 45 s (24 atoms, 6 k-points) and 90 s (48 atoms, 4 k-points) on 16 vCPUs (AMD EPYC).", "Together these used 6.4 vCPU-hours.", "These runs were for 3 cuts of its faces together."]}}